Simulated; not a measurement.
{"formula": "Y3Cu2Ga4", "space_group": "C2/m", "property": "plasma frequency and Fermi velocity", "method": {"name": "r²SCAN", "program": "The DFT code and BoltzTraP2 26.3.1", "known_error": "In our tests on 28 metals, its plasma frequencies missed the measured ones by 13% in the median and were mostly too high, most of all in the magnets Fe and FeSn, at 1.7 and 2.6 times the measured."}, "notes": ["BoltzTraP2 interpolated the bands from 853 irreducible k-points. The sums over the Fermi surface are at 300 K, without spin–orbit coupling. The plasma frequency is Drude's, unscreened. All electrons are taken to have one mean free path λ, which isn't calculated. Correlations that make electrons heavier are left out."], "values": {"plasma_frequency_eV": 3.57, "rms_fermi_velocity_1e5_m_per_s": 4.86, "resistivity_times_mean_free_path_1e-16_ohm_m2": 20.0, "lowest_plasma_frequency_eV": 3.18, "highest_plasma_frequency_eV": 4.12, "resistivity_times_mean_free_path_along_best_axis_1e-16_ohm_m2": 15.1, "resistivity_times_mean_free_path_along_worst_axis_1e-16_ohm_m2": 24.2}, "structure": {"cell": {"a": 10.444, "b": 4.317, "c": 8.306, "beta": 110.29}, "sites": [["Y", "2a", 0, 0, 0], ["Y", "4i", 0.3298, 0, 0.3443], ["Cu", "4i", 0.3983, 0, 0.7277], ["Ga", "4i", 0.0407, 0, 0.3701], ["Ga", "4i", 0.2711, 0, 0.927]], "relaxed_in": "r²SCAN", "starting_structure": "a calculated one from the Alexandria database"}, "ground_state": {"method": "r²SCAN", "program": "dft", "energy_above_hull_meV_per_atom": 1, "magnetic_order": "none"}, "notes_on_the_results": {"notes": ["The plasma frequency is 4.12 eV at 6° from the normal to the bc plane, 3.34 along b and 3.18 at 6° from c, with a root mean square of 3.57. On their own k-mesh, these sums have 0.40 states per eV and atom at the Fermi level.", "The resistivity times λ is 15.1 × 10⁻¹⁶ Ω m² at 3° from the normal to the bc plane, 23.7 along b and 24.2 at 3° from c, with a harmonic mean of 20.0."]}, "run_times": {"this_property": ["r²SCAN single point with band energies, 5 runs (9 atoms, 288 k-points): from 11 s (bands at 349 k-points) to 22 s (bands at 853 k-points) on 16 vCPUs (AMD EPYC), summing to 83 s.", "BoltzTraP2, band interpolation and Boltzmann transport, 3 runs (9 atoms, 6 bands): from 6 s (134 irreducible k-points) to 7 s (349 irreducible k-points) on 4 vCPUs (Intel Xeon), summing to 19 s.", "Together these used 23 vCPU-minutes."]}}